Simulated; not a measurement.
{"formula": "Li2CaUSe4", "space_group": "P2/m", "property": "electric field gradients and quadrupole couplings", "method": {"name": "r²SCAN", "program": "dft", "known_error": "In our tests on 74 crystals, none a known magnet or with a U, 83 quadrupole couplings lay typically 10% from the measured ones, but small ones can be far off, and in four salts with nearly degenerate d orbitals Fe's Mössbauer splittings were mostly 1.6 to 3 times too large."}, "notes": ["The gradients are for atoms at rest. Vzz is the tensor's principal value of largest size. A coupling is the size of eQVzz/h, for the isotope's tabulated quadrupole moment Q (Stone, IAEA, INDC(NDS)-0833, 2021). A site's number counts its element's sites in the structure's order.", "Spin–orbit coupling is left out, which can move the gradients at and beside U. In our tests it moved some heavy elements' by next to nothing, and Bi's in Bi₂Se₃ by over half.", "The gradients are those of the magnetic state, whose order, uneven filling of the orbitals or slight distortion can give a site a gradient or an asymmetry that the structure's symmetry forbids. Where it makes a site's atoms differ, the largest is given. An NQR line leaves out the hyperfine field of that order, which would split it.", "The remaining notes are on the crystal's structure and ground state.", "A partly filled 5f shell has several states in r²SCAN, and a calculation can end in one that is up to 0.1 eV per atom above the lowest, with another gap and another ranking of the magnetic orders.", "The ground state's moments on uranium are the spins alone, without the orbital moments that spin–orbit coupling brings. The real moments on uranium, and their order, may be quite different, or they may vanish.", "r²SCAN puts the filled 5f levels of uranium too high and the empty ones too low, so the real gap may be much wider than r²SCAN's.", "r²SCAN can choose the wrong magnetic order, or give one to a crystal that really has none."], "caution": "Some of these results are doubtful; see the notes after them.", "values": {"sites": {"Li1": {"Vzz_1e21_V_per_m2": 0.014, "asymmetry": 0.79, "Vzz_axis": "at 56° to its shortest bond (to Se)", "isotope": "7Li", "quadrupole_coupling_size_MHz": 0.014, "highest_NQR_line_MHz": 0.008}, "Li2": {"Vzz_1e21_V_per_m2": 0.009, "asymmetry": 0.92, "Vzz_axis": "at 79° to its shortest bond (to Se)", "isotope": "7Li", "quadrupole_coupling_size_MHz": 0.009, "highest_NQR_line_MHz": 0.0051}, "Ca": {"Vzz_1e21_V_per_m2": 0.63, "asymmetry": 0.45, "isotope": "43Ca", "quadrupole_coupling_size_MHz": 0.626, "highest_NQR_line_MHz": 0.131}, "U": {"Vzz_1e21_V_per_m2": null}, "Se1": {"Vzz_1e21_V_per_m2": 0.78, "asymmetry": 0.17}, "Se2": {"Vzz_1e21_V_per_m2": -2.04, "asymmetry": 0.43}}}, "structure": {"cell": {"a": 6.86, "b": 4.152, "c": 7.112, "beta": 109.73}, "sites": [["Li", "1a", 0, 0, 0], ["Li", "1f", 0, 0.5, 0.5], ["Ca", "1e", 0.5, 0.5, 0], ["U", "1g", 0.5, 0, 0.5], ["Se", "2m", 0.2495, 0, 0.7374], ["Se", "2n", 0.2448, 0.5, 0.256]], "relaxed_in": "r²SCAN", "starting_structure": "a calculated one from the Alexandria database"}, "ground_state": {"method": "r²SCAN", "program": "dft", "energy_above_hull_meV_per_atom": 17, "magnetic_order": "antiferromagnetic"}, "notes_on_the_results": {"notes": ["In 10²¹ V/m², Vzz comes out as +5.29 (asymmetry 0.53) at U. That isn't given as a value, since the f shell may be partly filled, and this calculation can't be relied on for which of its orbitals are filled.", "Where the asymmetry is near 1, Vzz's sign and axis say little."]}, "run_times": {"this_property": ["r²SCAN single point with electric field gradients (16 atoms, 120 k-points, spin-polarised): 5.0 min on 16 vCPUs (Intel Xeon)."]}}